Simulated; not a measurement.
{"material": "P6/mmm YSi₂(10-11) on Fm-3m ThSe(100)", "family": "joints between two conductors", "design": {"substrate": "ThSe", "film": "YSi2 P6/mmm", "fit": 1}, "method": "One abrupt interface between two stoichiometric slabs in vacuum, at 0 K, with the film strained to the substrate. Indices are on the axes of each space group's standard setting. Each crystal was relaxed beforehand in r²SCAN+rVV10 in VASP. The learned potential PET-MAD ranked its faces and endings, and with D3 chose the arrangement, and but for magnetic metals and some other magnets set the film's thinning and inner displacements and each slab's far face, which DFT holds as they are. r²SCAN+rVV10 in our DFT code (PAW, 480 eV, dipole correction) relaxed up to 6 Å on each side of the interface, and the same atoms of each slab alone, for up to three pairs of endings. The values are those of the pair with the highest work of separation less the cost of its two cuts, which is the potential's less what the bare slabs gain in DFT.", "check_against_measurements": {"summary": "The works were compared with published values for 30 pairs. The 6 pairs of solid elements, whose values rest on estimated surface energies, were 0.27 J/m² off (root mean square), but the 24 of a metal on a carbide, nitride or boride, mostly measured as liquid drops and then raised by 28% (the median by which the solid metals' calculated surface energies exceed their liquids' measured surface tensions), were 1.3 J/m² too high on average, and their differences hardly beat predicting none (1.15 against 1.26 J/m²). The work functions of 41 faces, nearly all of elements, were 0.31 eV off, and 0.11 eV too low on average. Works between other compounds, and the distance, are unchecked. About a fifth of the library was added after this comparison: most of its magnets, ordered alloys and semimetals, every crystal of over 24 atoms, and those with Pr, Nd or a noble gas.", "properties": {"work of separation": {"bar": "missed, with an error in a change of 1.18 J/m², against a bar of 0.45 and 1.44 for predicting no change", "least_change_taken_as_resolved": "1.45 J/m²"}, "contact potential": {"bar": "missed, with an error in a change of 0.41 eV, against a bar of 0.30 and 0.82 for predicting no change", "least_change_taken_as_resolved": "0.45 eV"}}}, "warnings": ["Nothing tests how far the two crystals would react in time, or whether this interface could be grown. Other faces, endings or oxygen contents can give very different values."], "caution": "Some of these results are doubtful; see the notes after them.", "substrate": {"formula": "ThSe", "space_group": "Fm-3m", "lattice_lengths_A": [5.926, 5.926, 5.926], "face": "(100)", "cells_in_the_ending": 1, "outer_planes_before_relaxing": "ThSe, ThSe at 3.0 Å", "on_the_relaxed_bare_face": "each element's outermost atom lies at a depth of 0.0 Å for Se and 0.6 Å for Th", "bare_work_function_eV": 2.69}, "film": {"formula": "YSi2", "space_group": "P6/mmm", "lattice_lengths_A": [4.067, 4.067, 3.975], "face": "(10-11)", "cells_in_the_ending": 1, "outer_planes_before_relaxing": "Si, Y at 0.4 Å, Si at 0.9 Å, Si at 2.6 Å", "on_the_relaxed_bare_face": "each element's outermost atom lies at a depth of 0.0 Å for Si and 0.7 Å for Y", "note": "The lattice lengths are the unstrained crystal's, and the bare levels the strained film's.", "bare_work_function_eV": 4.15}, "fit": "4 cells of YSi₂(10-11) on 5 of ThSe(100), with [1-210] along [011], in 87.8 Å² and 100 atoms; the film is strained by +3.0% and −1.4% in the plane and −0.7% along its normal", "values": {"work_of_separation_J_per_m2": 1.22, "shortest_distance_across_A": 2.93, "contact_potential_eV": 1.46}, "standard_errors": {}, "definitions": {"work_of_separation_J_per_m2": "The energy to part the interface into two relaxed slabs, with the film still strained.", "shortest_distance_across_A": "The shortest distance between an atom of the substrate and one of the film.", "contact_potential_eV": "The film's work function less the substrate's, on the bare faces that join."}, "search": ["the learned potential PET-MAD, with D3's dispersion, relaxed 32 placings, and has a work of separation of 1.10 J/m² for this one", "ThSe ends, before relaxing and in one cell of its face, in ThSe, ThSe at 3.0 Å", "YSi₂ ends, before relaxing and in one cell of its face, in Si, Y at 0.4 Å, Si at 0.9 Å, Si at 2.6 Å"], "other_endings": [], "bonding": "shortest distance across 2.93 Å (Si–Th, the film's atom first); contacts within 1.17 times their covalent radii and 0.7 Å of both atoms' shortest: Si–Th 9.1 per nm² at 2.93–3.25 Å, Y–Se 1.1 per nm² at 3.11 Å, Y–Th 1.1 per nm² at 3.84 Å", "structure": {"cell_A": [[4.191, 0.0, 0.0], [0.0, 20.953, 0.0], [0.0, 0.0, 38.4]], "symbols": "Th Se Th Se Th Se Th Se Th Se Th Se Th Se Th Se Th Se Th Se Th Se Th Se Th Se Th Se Th Se Th Se Th Se Th Se Th Se Th Se Si Y Si Si Y Si Si Y Si Si Y Si Si Y Si Si Y Si Si Y Si Si Y Si Si Y Si Si Y Si Si Y Si Si Y Si Si Y Si Si Y Si Si Y Si Si Y Si Si Y Si Si Y Si Si Y Si Si Y Si", "substrate_atoms": 40, "positions_from_the_learned_potential_A": [[2.12, 2.02, 8.04], [0.02, 20.88, 7.43], [0.01, 20.92, 10.53], [2.11, 2.06, 10.89], [2.11, 2.01, 13.92], [0.02, 20.93, 13.57], [0.03, 20.91, 16.62], [2.13, 2.13, 16.91], [2.12, 6.21, 8.04], [0.02, 4.12, 7.43], [0.01, 4.16, 10.53], [2.11, 6.25, 10.89], [2.11, 6.27, 13.68], [0.02, 4.15, 13.78], [0.03, 4.34, 16.94], [2.13, 6.36, 16.5], [2.12, 10.4, 8.04], [0.02, 8.31, 7.43], [0.01, 8.35, 10.53], [2.11, 10.44, 10.89], [2.11, 10.52, 13.81], [0.02, 8.38, 13.78], [0.04, 8.35, 16.98], [2.13, 10.34, 16.73], [2.12, 14.59, 8.04], [0.02, 12.5, 7.43], [0.01, 12.54, 10.53], [2.11, 14.63, 10.89], [2.11, 14.68, 13.78], [0.01, 12.61, 13.57], [0.03, 12.34, 16.57], [2.13, 14.43, 16.68], [2.12, 18.78, 8.04], [0.02, 16.69, 7.43], [0.01, 16.73, 10.53], [2.11, 18.82, 10.89], [2.12, 18.92, 13.97], [0.02, 16.79, 13.97], [0.04, 16.47, 17.4], [2.13, 18.67, 17.0], [0.06, 4.65, 30.97], [2.15, 6.84, 30.29], [2.16, 3.83, 30.14], [0.06, 7.67, 28.21], [0.06, 4.64, 27.8], [2.16, 6.91, 27.39], [2.16, 5.35, 25.64], [0.06, 7.59, 25.21], [0.06, 4.6, 24.79], [0.06, 3.07, 23.03], [2.15, 5.3, 22.64], [0.06, 7.47, 22.09], [0.05, 6.26, 19.2], [2.14, 8.31, 20.11], [2.14, 5.05, 19.58], [0.06, 15.13, 30.97], [2.15, 17.32, 30.29], [2.16, 14.31, 30.14], [0.06, 18.15, 28.21], [0.06, 15.12, 27.8], [2.16, 17.39, 27.39], [2.16, 15.83, 25.64], [0.06, 18.07, 25.21], [0.06, 15.07, 24.79], [0.06, 13.52, 23.02], [2.15, 15.81, 22.62], [0.05, 18.06, 22.2], [0.05, 16.59, 20.38], [2.14, 18.81, 20.0], [2.14, 15.72, 19.55], [2.16, 9.89, 30.97], [0.06, 12.08, 30.29], [0.06, 9.07, 30.14], [2.16, 12.91, 28.21], [2.15, 9.88, 27.8], [0.06, 12.15, 27.39], [0.06, 10.59, 25.64], [2.15, 12.83, 25.21], [2.15, 9.84, 24.79], [2.15, 8.27, 23.03], [0.06, 10.52, 22.59], [2.15, 12.75, 22.18], [2.14, 11.35, 20.28], [0.05, 13.62, 20.12], [0.05, 10.58, 19.31], [2.16, 20.37, 30.97], [0.06, 1.6, 30.29], [0.06, 19.55, 30.14], [2.16, 2.43, 28.21], [2.15, 20.36, 27.8], [0.06, 1.67, 27.39], [0.06, 0.11, 25.64], [2.15, 2.35, 25.21], [2.15, 20.31, 24.79], [2.15, 18.77, 23.02], [0.05, 0.07, 22.64], [2.15, 2.24, 22.28], [2.14, 0.83, 20.42], [0.05, 3.01, 20.17], [0.04, 0.03, 19.6]], "relaxed_positions_A": [[2.12, 2.02, 8.04], [0.02, 20.88, 7.43], [0.01, 20.92, 10.53], [2.11, 2.06, 10.89], [2.11, 2.05, 13.9], [0.01, 20.93, 13.55], [0.02, 20.9, 16.65], [2.11, 2.11, 16.91], [2.12, 6.21, 8.04], [0.02, 4.12, 7.43], [0.01, 4.16, 10.53], [2.11, 6.25, 10.89], [2.11, 6.18, 13.74], [0.01, 4.09, 13.56], [0.02, 4.3, 16.6], [2.12, 6.36, 16.57], [2.12, 10.4, 8.04], [0.02, 8.31, 7.43], [0.01, 8.35, 10.53], [2.11, 10.44, 10.89], [2.11, 10.47, 13.79], [0.01, 8.33, 13.69], [0.02, 8.38, 16.92], [2.12, 10.39, 16.71], [2.12, 14.59, 8.04], [0.02, 12.5, 7.43], [0.01, 12.54, 10.53], [2.11, 14.63, 10.89], [2.11, 14.59, 13.76], [0.01, 12.55, 13.54], [0.02, 12.38, 16.58], [2.12, 14.5, 16.64], [2.12, 18.78, 8.04], [0.02, 16.69, 7.43], [0.01, 16.73, 10.53], [2.11, 18.82, 10.89], [2.11, 18.88, 13.95], [0.01, 16.73, 13.83], [0.02, 16.46, 17.49], [2.12, 18.67, 17.01], [0.04, 4.55, 31.0], [2.13, 6.74, 30.32], [2.14, 3.73, 30.17], [0.04, 7.57, 28.24], [0.04, 4.54, 27.83], [2.13, 6.81, 27.42], [2.13, 5.24, 25.67], [0.04, 7.48, 25.25], [0.04, 4.49, 24.82], [0.03, 3.02, 23.02], [2.13, 5.23, 22.76], [0.03, 7.43, 22.2], [0.03, 6.22, 19.02], [2.13, 8.18, 20.24], [2.13, 5.17, 19.78], [0.04, 15.02, 31.0], [2.13, 17.21, 30.32], [2.14, 14.2, 30.17], [0.04, 18.04, 28.24], [0.04, 15.01, 27.83], [2.13, 17.28, 27.42], [2.13, 15.72, 25.67], [0.04, 17.96, 25.25], [0.04, 14.97, 24.82], [0.03, 13.45, 23.06], [2.13, 15.77, 22.66], [0.03, 18.01, 22.27], [0.03, 16.57, 20.42], [2.12, 18.77, 20.13], [2.12, 15.7, 19.62], [2.14, 9.79, 31.0], [0.04, 11.97, 30.32], [0.04, 8.96, 30.17], [2.14, 12.8, 28.24], [2.13, 9.77, 27.83], [0.04, 12.04, 27.42], [0.04, 10.48, 25.67], [2.13, 12.72, 25.25], [2.13, 9.73, 24.82], [2.13, 8.21, 23.08], [0.03, 10.47, 22.71], [2.13, 12.73, 22.25], [2.12, 11.25, 20.42], [0.03, 13.59, 20.22], [0.03, 10.56, 19.28], [2.14, 20.26, 31.0], [0.04, 1.5, 30.32], [0.04, 19.44, 30.17], [2.14, 2.33, 28.24], [2.13, 20.25, 27.83], [0.04, 1.57, 27.42], [0.04, 0.0, 25.67], [2.13, 2.25, 25.25], [2.13, 20.21, 24.82], [2.13, 18.74, 23.03], [0.03, 0.03, 22.7], [2.13, 2.22, 22.31], [2.13, 0.86, 20.43], [0.04, 3.01, 20.19], [0.03, 0.01, 19.63]], "largest_force_eV_per_A": 0.051}, "notes_on_the_results": {"warnings": ["The joined cell has rearranged, moving an atom of Si in YSi₂ by 1.5 Å, and another search could end elsewhere."]}, "run_times": ["structure search with the learned potential PET-MAD and D3 (100 atoms): 96 s on 16 vCPUs (Intel Xeon).", "r²SCAN+rVV10 relaxation of a slab in our DFT code, 3 runs (40 to 100 atoms): 88 to 626 s each on 16 vCPUs (Intel Xeon).", "r²SCAN+rVV10 single point of a slab in our DFT code, 3 runs (40 to 100 atoms): 43 to 230 s each on 16 vCPUs (AMD EPYC, Intel Xeon)."]}